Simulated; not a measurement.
{"formula": "C15H14BrNO", "space_group": "P1", "property": "Bader charges", "method": {"name": "r²SCAN+rVV10, with Bader's analysis of the density", "program": "our DFT code", "known_error": "In our tests on over 100 crystals, our DFT code's and VASP's mean charges of an element differed by 0.01 e in the median, and by about 0.3 e at most, in perchlorates, where our DFT code's match a calculation with all the electrons."}, "notes": ["Sites are numbered by element in the order of the structure's list, and are given only where an element's atoms differ by 0.05 e or more.", "A Bader charge is not an oxidation state: in a salt it's usually smaller, and in an alloy it also counts how the atoms share the space.", "Our own script averages the atoms' charges, and gives any maximum of the density on a bond between two like atoms of a non-metal or metalloid to those atoms.", "The remaining notes are on the crystal's structure and ground state.", "In a crystal of molecules, the gap in r²SCAN+rVV10 was typically 35 to 45% narrower than by G₀W₀ in our tests."], "values": {"mean_charges_e": {"C": 0.12, "H": 0.06, "O": -1.16, "N": -1.31, "Br": -0.09}, "charges_of_unlike_sites_e": {"C1": -0.02, "C2": -0.02, "C3": -0.04, "C4": 0.0, "C5": 0.51, "C6": -0.03, "C7": -0.01, "C8": -0.04, "C9": 0.7, "C10": -0.04, "C11": 0.45, "C12": 0.42, "C13": 0.0, "C14": -0.13, "C15": -0.02, "C16": -0.02, "C17": -0.03, "C18": 0.0, "C19": -0.04, "C20": 0.52, "C21": -0.01, "C22": -0.03, "C23": -0.04, "C24": 0.71, "C25": 0.01, "C26": -0.03, "C27": 0.43, "C28": -0.14, "C29": 0.46, "C30": -0.03, "H1": 0.06, "H2": 0.1, "H3": 0.03, "H4": 0.07, "H5": 0.07, "H6": 0.04, "H7": 0.09, "H8": 0.07, "H9": 0.02, "H10": 0.07, "H11": 0.04, "H12": 0.04, "H13": 0.1, "H14": 0.01, "H15": 0.04, "H16": 0.1, "H17": 0.05, "H18": 0.08, "H19": 0.06, "H20": 0.07, "H21": 0.08, "H22": 0.04, "H23": 0.04, "H24": 0.03, "H25": 0.09, "H26": 0.04, "H27": 0.06, "H28": 0.02}, "mean_basin_volumes_Å3": {"C": 10.2, "H": 6.4, "O": 14.1, "N": 16.8, "Br": 37.7}}, "structure": {"cell": {"a": 7.862, "b": 8.359, "c": 10.155, "alpha": 86.48, "beta": 83.74, "gamma": 70.1}, "sites": [["C", "1a", 0, 0, 0], ["C", "1a", 0.0192, 0.12, 0.557], ["C", "1a", 0.0346, 0.6016, 0.1678], ["C", "1a", 0.105, 0.7608, 0.7999], ["C", "1a", 0.1309, 0.6139, 0.3836], ["C", "1a", 0.1487, 0.6405, 0.2462], ["C", "1a", 0.1845, 0.9084, 0.9694], ["C", "1a", 0.2349, 0.7891, 0.869], ["C", "1a", 0.3233, 0.9352, 0.0406], ["C", "1a", 0.3461, 0.1898, 0.3027], ["C", "1a", 0.3725, 0.7162, 0.4132], ["C", "1a", 0.4092, 0.0552, 0.2141], ["C", "1a", 0.4044, 0.3457, 0.9672], ["C", "1a", 0.4386, 0.3212, 0.8313], ["C", "1a", 0.4616, 0.225, 0.3806], ["C", "1a", 0.4712, 0.7409, 0.5253], ["C", "1a", 0.5244, 0.394, 0.032], ["C", "1a", 0.5905, 0.3423, 0.7592], ["C", "1a", 0.5926, 0.9539, 0.2089], ["C", "1a", 0.6449, 0.1237, 0.3734], ["C", "1a", 0.6778, 0.4186, 0.9622], ["C", "1a", 0.71, 0.9874, 0.2871], ["C", "1a", 0.7092, 0.3916, 0.8258], ["C", "1a", 0.8074, 0.4647, 0.0308], ["C", "1a", 0.8691, 0.9744, 0.9316], ["C", "1a", 0.8818, 0.5145, 0.3624], ["C", "1a", 0.901, 0.5355, 0.2241], ["C", "1a", 0.9234, 0.8549, 0.8324], ["C", "1a", 0.9367, 0.0602, 0.4511], ["C", "1a", 0.9947, 0.5524, 0.4411], ["H", "1a", 0.0487, 0.6271, 0.0619], ["H", "1a", 0.1447, 0.6701, 0.721], ["H", "1a", 0.1642, 0.0481, 0.5529], ["H", "1a", 0.2492, 0.6929, 0.1998], ["H", "1a", 0.2035, 0.267, 0.3076], ["H", "1a", 0.3053, 0.8374, 0.3629], ["H", "1a", 0.2871, 0.3249, 0.0216], ["H", "1a", 0.3777, 0.717, 0.8449], ["H", "1a", 0.3782, 0.8264, 0.5986], ["H", "1a", 0.4123, 0.3291, 0.449], ["H", "1a", 0.4646, 0.8685, 0.0024], ["H", "1a", 0.4663, 0.6303, 0.3395], ["H", "1a", 0.5023, 0.4102, 0.1382], ["H", "1a", 0.538, 0.6197, 0.5753], ["H", "1a", 0.5743, 0.7958, 0.4855], ["H", "1a", 0.6174, 0.3169, 0.6543], ["H", "1a", 0.6455, 0.8445, 0.1458], ["H", "1a", 0.7267, 0.0469, 0.9543], ["H", "1a", 0.8296, 0.4073, 0.7716], ["H", "1a", 0.8504, 0.9054, 0.2813], ["H", "1a", 0.7779, 0.4638, 0.4056], ["H", "1a", 0.9308, 0.4683, 0.9701], ["H", "1a", 0.9462, 0.9273, 0.4697], ["H", "1a", 0.9566, 0.1013, 0.6553], ["H", "1a", 0.961, 0.0922, 0.0778], ["H", "1a", 1.0038, 0.0722, 0.3521], ["H", "1a", 0.9805, 0.5359, 0.548], ["H", "1a", 1.0041, 0.254, 0.5411], ["O", "1a", 0.2371, 0.6448, 0.4683], ["O", "1a", 0.7486, 0.1642, 0.4548], ["N", "1a", 0.2796, 0.031, 0.1414], ["N", "1a", 0.7787, 0.4933, 0.1551], ["Br", "1a", 0.2739, 0.2542, 0.7429], ["Br", "1a", 0.7421, 0.8268, 0.7357]], "relaxed_in": "r²SCAN+rVV10", "starting_structure": "a measured one from the Crystallography Open Database"}, "ground_state": {"method": "r²SCAN+rVV10", "program": "our DFT code", "energy_above_hull_meV_per_atom": 235, "magnetic_order": "none"}, "notes_on_the_results": {"notes": ["The remaining notes are on the crystal's structure and ground state.", "Its volume ends 7% smaller than in the measured structure from which it began. The calculation leaves out thermal and zero-point expansion."]}, "run_times": {"this_property": ["Our DFT code, r²SCAN+rVV10 single point with Bader charges (64 atoms, 75 k-points): 52 s on 16 vCPUs (Intel Xeon)."]}}